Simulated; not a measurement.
{"formula": "MgSn(PO4)2", "space_group": "C2/m", "property": "Seebeck coefficient against doping and temperature", "of": {"carriers": "holes"}, "method": {"name": "Boltzmann equation at a constant relaxation time, on r²SCAN's bands with spin–orbit coupling", "program": "The DFT code and BoltzTraP2 26.3.1", "known_error": "In our only tests with gaps over 1 eV in r²SCAN, on three oxides and TiCoSb, whose gaps reach 2.2 eV, it fell short of all 14 measured coefficients, typically by a third."}, "notes": ["BoltzTraP2 interpolated the bands from 288 k-points that symmetry leaves distinct, and misses further points near the edges by about 1 meV.", "Each mass is that of one parabolic band with as many holes and the same conductivity or Seebeck coefficient.", "The values without an axis are for grains of all orientations side by side. In so low a symmetry the axes are the conductivity's principal ones, which are found anew at each doping and temperature.", "While one sign of carrier conducts, the coefficient depends on how the relaxation time changes with energy, and not on its length. The second set of values has scattering in proportion to the density of states, which in doped crystals missed measurements by more, nearly always falling short, and sometimes had the wrong sign.", "Doping only moves the Fermi level in the static crystal's bands, which is crude at 10²¹ per cm³. Phonon drag and polarons are left out, and whether the crystal can be so doped or so heated isn't calculated.", "The remaining notes are on the crystal's structure and ground state.", "The gap in r²SCAN is typically 20 to 30% too narrow, by our tests."], "caution": "Some of these results are doubtful; see the notes after them.", "values": {"net_doping_per_cm3": [1e+18, 1e+19, 1e+20, 1e+21], "seebeck_coefficient_microvolt_per_K": {"300 K": [684, 486, 292, 118], "600 K": [761, 563, 365, 171], "900 K": [794, 595, 397, 199]}, "seebeck_coefficient_with_scattering_by_density_of_states_microvolt_per_K": {"300 K": [607, 409, 222, 87], "600 K": [722, 524, 328, 152], "900 K": [775, 577, 379, 190]}, "seebeck_coefficient_by_axis_microvolt_per_K": {"best conducting": {"300 K": [693, 495, 301, 127], "600 K": [773, 574, 376, 182], "900 K": [805, 606, 408, 210]}, "second": {"300 K": [659, 461, 268, 100], "600 K": [733, 534, 337, 143], "900 K": [762, 564, 365, 165]}, "third": {"300 K": [685, 486, 289, 92], "600 K": [728, 530, 331, 124], "900 K": [750, 552, 353, 149]}}, "conductivity_over_relaxation_time_1e18_per_ohm_m_s": {"300 K": [0.011, 0.11, 1.1, 9.5], "600 K": [0.0089, 0.089, 0.88, 8.1], "900 K": [0.0076, 0.076, 0.76, 7.1]}, "conductivity_over_relaxation_time_by_axis_1e18_per_ohm_m_s": {"best conducting": {"300 K": [0.022, 0.22, 2.2, 20], "600 K": [0.019, 0.19, 1.9, 18], "900 K": [0.017, 0.17, 1.7, 17]}, "second": {"300 K": [0.0077, 0.077, 0.74, 5.6], "600 K": [0.0051, 0.051, 0.5, 4.2], "900 K": [0.0038, 0.038, 0.37, 3.3]}, "third": {"300 K": [0.0034, 0.034, 0.34, 2.7], "600 K": [0.0024, 0.024, 0.24, 1.9], "900 K": [0.0017, 0.017, 0.17, 1.4]}}, "fermi_level_below_the_valence_band_top_eV": {"300 K": [-0.14, -0.08, -0.01, 0.07], "600 K": [-0.34, -0.22, -0.1, 0.04], "900 K": [-0.56, -0.38, -0.2, 0.0]}, "conductivity_mass_in_electron_masses": {"300 K": [2.6, 2.6, 2.6, 3.0], "600 K": [3.2, 3.2, 3.2, 3.5], "900 K": [3.7, 3.7, 3.7, 4.0]}, "seebeck_mass_in_electron_masses": {"300 K": [4.4, 4.4, 4.4, 4.4], "600 K": [4.0, 4.0, 4.0, 3.7], "900 K": [3.4, 3.4, 3.4, 3.2]}, "highest_power_factor_over_relaxation_time_1e10_W_per_m_K2_s": {"300 K": 14, "600 K": 24, "900 K": 28}, "doping_at_that_power_factor_per_cm3": {"300 K": 6e+20, "600 K": 9e+20, "900 K": 1e+21}, "seebeck_coefficient_at_that_power_factor_microvolt_per_K": {"300 K": 156, "600 K": 180, "900 K": 199}, "gap_of_these_bands_eV": 3.79}, "structure": {"cell": {"a": 7.917, "b": 5.265, "c": 6.558, "beta": 91.28}, "sites": [["Mg", "2a", 0, 0, 0], ["Sn", "2c", 0, 0, 0.5], ["P", "4i", 0.3488, 0, 0.2544], ["O", "4i", 0.2432, 0, 0.0644], ["O", "4i", 0.2499, 0, 0.4537], ["O", "8j", 0.0347, 0.2584, 0.7385]], "relaxed_in": "r²SCAN", "starting_structure": "a calculated one, made by putting other elements into a structure from the Materials Project or the Crystallography Open Database and relaxing it with the learned potential PET-OMat"}, "ground_state": {"method": "r²SCAN", "program": "dft", "energy_above_hull_meV_per_atom": 11, "magnetic_order": "none"}, "notes_on_the_results": {"notes": ["The bands have a gap of 3.79 eV, against a gap of 3.78 eV without spin–orbit coupling.", "Within 0.3 eV of their top, the valence bands have maxima at the zone-boundary point k = (0, 0, 0.5) (one valley) and at the zone-boundary point k = (1, 0, 0) (one valley, 0.02 eV lower). Here k is in the reciprocal axes of the conventional cell. Valleys with a barrier of under 15 meV between them count as one.", "The highest power factor is sought among the dopings of 10¹⁷ to 10²¹ per cm³ that give the coefficient the carriers' own sign, and leave the Fermi level within 0.5 eV of the gap. At 900 K it is still rising at one of those limits."]}, "run_times": {"this_property": ["r²SCAN+SOC single point with band energies, 3 runs (12 atoms, 75 k-points): from 12 s (bands at 42 k-points) to 26 s (bands at 204 k-points) on 16 vCPUs (AMD EPYC), summing to 55 s.", "BoltzTraP2, band interpolation and Boltzmann transport (12 atoms, 7 bands, 288 irreducible k-points): 6 s on 4 vCPUs (Intel Xeon).", "BoltzTraP2, band interpolation and search for valleys (12 atoms, 7 bands, 288 irreducible k-points): 3 s on 4 vCPUs (Intel Xeon).", "Together these used 15 vCPU-minutes."]}}